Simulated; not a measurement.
{"formula": "C", "space_group": "R-3m", "property": "orbital make-up of the electronic states", "method": {"name": "r²SCAN+rVV10, with Löwdin's projections of the states", "program": "our DFT code", "known_error": "In our tests on 61 crystals, our DFT code and VASP agreed within 0.05 eV on a centre and 1 point on a share nine times in ten, but another choice of orbitals often changes a share by 10 to 60% of itself, and typically moves a centre by 0.1 eV, or by 0.3 for an early metal's d and 0.7 for a metal's p."}, "notes": ["Our DFT code projects the states on free atoms' orbitals, made orthogonal by Löwdin's method, and our own script averages over energy, so counts and shares are approximate.", "A shell's centre is the mean energy of the middle 80% of its filled states, over all its element's atoms, and its marks are the means around their 10% and 90% points. Its count includes its share of the bonds, so a formally empty shell has one too.", "Energies are from the valence-band top, and states are counted down to −17 eV. A shell may have gaps between its marks, so its centre is a mean and needn't be a level. Weight in a distant band can pull a mark far out, and the centre too.", "The shares of the highest filled and the lowest empty state are means over any states that are degenerate with them. Those within 0.3 eV can differ, since a flatter band nearby can outweigh that state.", "The rest of the states lies in shells that aren't named, such as most elements' outer s, or in no orbital, as between the atoms.", "The remaining notes are on the crystal's structure and ground state.", "The measured crystal that matches it was made under high pressure, and may be only metastable at normal pressure.", "A real form can lie above another if it is made at high pressure or temperature. DFT can also misrank two forms, as r²SCAN puts rutile above anatase, and hcp Co above bcc."], "caution": "The crystal's structure or ground state is in some doubt; see the notes after the results.", "structure": {"cell": {"a": 9.15, "c": 24.509}, "sites": [["C", "18h", 0.1074, 0.8926, 0.1431], ["C", "18h", 0.1435, 0.8565, 0.0932], ["C", "36i", 0.0018, 0.1563, 0.3727], ["C", "36i", 0.0165, 0.291, 0.5947], ["C", "36i", 0.0328, 0.2389, 0.822], ["C", "36i", 0.0583, 0.4521, 0.8974]], "relaxed_in": "r²SCAN+rVV10", "starting_structure": "a measured one from the Crystallography Open Database"}, "values": {"filled_shells": {"C 2p": {"electrons_per_atom": 2.9, "centre_eV": -6.47, "lower_mark_eV": -13.0, "upper_mark_eV": -2.0}}, "shares_within_0.3_eV_of_the_valence_band_top_percent": {"C 2p": 99, "the rest": 1}, "shares_within_0.3_eV_of_the_conduction_band_bottom_percent": {"C 2p": 92, "the rest": 8}, "shares_of_the_highest_filled_state_percent": {"C 2p": 98, "the rest": 2}, "shares_of_the_lowest_empty_state_percent": {"C 2p": 92, "the rest": 8}}, "ground_state": {"method": "r²SCAN+rVV10", "program": "our DFT code", "energy_above_hull_meV_per_atom": 436, "magnetic_order": "none"}, "notes_on_the_results": {"notes": ["The remaining notes are on the crystal's structure and ground state.", "Another structure of this formula, a measured one (COD 1200018) in space group R-3m too but with its atoms arranged differently, lies 436 meV per atom below the crystal.", "At its size, the gap in r²SCAN+rVV10 is typically 20 to 40% too narrow, by our tests, and can be under half the real one."]}, "run_times": {"this_property": ["Our DFT code, r²SCAN+rVV10 single point with density of states (60 atoms, 4×4×4 k-mesh, 8×8×8 k-mesh for the density of states): 56 s on 16 vCPUs (AMD EPYC)."]}}